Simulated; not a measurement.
{"formula": "LaNiPdSi2", "space_group": "I-4m2", "property": "surface energy and work function", "of": {"face": "(0 0 1)", "terminations": ["half a plane of La, with Si at 1.24 Å beneath it as cut", "half a plane of La, with Si at 1.24 Å beneath it as cut"]}, "method": {"name": "r²SCAN on a slab", "program": "dft", "known_error": "In our r²SCAN tests, work functions were 0.2 eV too low on average and up to 0.7 (37 faces of 16 crystals), and five elements' mean surface energies within 21% of measurement; compounds' are untested."}, "notes": ["The slab has no spin, so any moment that Ni would take up at the face is left out.", "The surface stress is rough: in our test on one face of a metal, it went from 0.8 to 1.9 N/m with the mesh and the thickness.", "The cut leaves half of one plane on each side, and a face that ends in a whole plane can have very different values.", "The cut breaks 22.6 La–Si (3.22 Å), 11.3 La–Ni (3.23 Å), 11.3 La–Pd (3.23 Å) and 5.7 Si–Si (2.49 Å) bonds per nm², for the two new faces together.", "The slab's two sides end in the same planes, but their atoms may lie differently, so its energy and stress are their means, and any pair of numbers has one for each.", "The slab is bare and stoichiometric. A learned potential (PET-OMat) chose its cut and starting positions, from which r²SCAN relaxed it, with its middle held. A reconstruction may have been missed, and no other thickness was tried."], "structure": {"cell": {"a": 4.206, "c": 9.8}, "sites": [["La", "2a", 0, 0, 0], ["Ni", "2c", 0, 0.5, 0.25], ["Pd", "2d", 0, 0.5, 0.75], ["Si", "4e", 0, 0, 0.3731]], "relaxed_in": "r²SCAN", "starting_structure": "a calculated one from the Alexandria database", "slab": {"atoms": 30, "thickness_A": 14.7, "surface_cell": {"a": 4.21, "b": 8.41, "gamma": 90.0}}}, "values": {"mean_surface_energy_J_per_m2": 1.51, "work_function_eV": [2.26, 2.33], "mean_tensile_surface_stress_averaged_over_directions_N_per_m": 1.4, "outer_atoms_move_out_from_slab_middle_A": [{"La": -0.23}, {"La": -0.23}]}, "ground_state": {"method": "r²SCAN", "program": "dft", "energy_above_hull_meV_per_atom": 32, "magnetic_order": "none"}, "notes_on_the_results": {"notes": ["Another cut of this face gives 1.49 J/m², as the mean of its two sides.", "Another cut of this face gives 1.55 J/m²."]}, "run_times": {"this_property": ["The learned potential PET-OMat, first guess at the structure, which DFT may not use (5 atoms): 11 s on 4 vCPUs (AMD EPYC).", "The learned potential PET-OMat, screening and relaxations of candidate slabs, 3 runs (at most 112 atoms): from 25 s (1 face) to 2.7 min (13 faces) on 16 vCPUs (AMD EPYC), summing to 3.6 min.", "r²SCAN relaxation in a fixed cell, 6 runs (cell with vacuum): from 39 s (15 atoms, 81 k-points, 5 steps) to 2.0 min (30 atoms, 45 k-points, 5 steps) on 16 vCPUs, summing to 7.0 min.", "r²SCAN single point, 9 runs: from 26 s (20 atoms, 169 k-points, cell with vacuum) to 3.0 min (40 atoms, 70 k-points, cell with vacuum) on 16 vCPUs, summing to 13 min.", "r²SCAN single point, 3 runs (5 atoms): from 1.8 min to 2.9 min (both of those: 2,366 k-points) on 4 vCPUs (Intel Xeon), summing to 6.7 min.", "Together these used 6.7 vCPU-hours.", "These runs were for 6 cuts of its faces together."]}}